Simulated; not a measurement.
{"formula": "Na2CuMgBr5", "space_group": "Cmc2_1", "property": "relaxed structure and formation energy", "method": {"name": "r²SCAN+rVV10", "program": "dft"}, "notes": ["A learned potential took the relaxation's first steps, and DFT finished it. No distortion of lower symmetry was looked for, except any that an order of spins or orbitals brings, so the crystal may be unstable against one.", "The hull is built from a list of measured and predicted phases of these elements, in the same method. Most of those were relaxed by a learned potential and then loosely by DFT, which in a few left the potential's cell as it was.", "In our tests the cohesive energies of 22 transition metals missed by 0.4 eV per atom on average, and a compound carries its elements' errors in proportion.", "A label such as Na1 counts that element's sites, in the structure's order.", "The formation energy is relative to bcc Na, fcc Cu, hcp Mg and solid Br₂.", "Our list of phases has no other structure of this formula, so none was compared.", "r²SCAN binds monovalent Cu in halides too weakly against divalent Cu and the metal, by 0.3 to 0.5 eV for each Cu atom in our tests against measurement. So it makes the real CuCl, CuBr and CuI unstable, and halides with less Cu too stable.", "r²SCAN+rVV10 puts Cu's and Ag's filled d levels too high, so such a compound's gap is typically 1 to 2 eV too narrow, and can close."], "structure": {"cell": {"a": 3.95, "b": 17.254, "c": 13.154}, "sites": [["Na", "4a", 0, 0.0966, 0], ["Na", "4a", 0, 0.1233, 0.3381], ["Cu", "4a", 0, 0.4423, 0.2353], ["Mg", "4a", 0, 0.2137, 0.6379], ["Br", "4a", 0, 0.0591, 0.6289], ["Br", "4a", 0, 0.2794, 0.9979], ["Br", "4a", 0, 0.2947, 0.2783], ["Br", "4a", 0, 0.3649, 0.6589], ["Br", "4a", 0, 0.4978, 0.8965]], "relaxed_in": "r²SCAN+rVV10", "before_relaxation": {"source": "a calculated one from the Alexandria database", "space_group": "Cmc2_1", "cell": {"a": 4.017, "b": 17.59, "c": 13.649}, "sites": [["Na", "4a", 0, 0.0917, 0], ["Na", "4a", 0, 0.1207, 0.3252], ["Cu", "4a", 0, 0.4391, 0.2319], ["Mg", "4a", 0, 0.2173, 0.6307], ["Br", "4a", 0, 0.0634, 0.6284], ["Br", "4a", 0, 0.2759, 0.996], ["Br", "4a", 0, 0.2905, 0.2673], ["Br", "4a", 0, 0.3674, 0.6519], ["Br", "4a", 0, 0.4991, 0.8877]]}}, "values": {"formation_energy_eV_per_atom": -1.406, "energy_above_hull_meV_per_atom": 43, "cohesive_energy_eV_per_atom": 3.14, "band_gap_eV": 2.23, "gap_is_direct": true, "least_direct_gap_eV": 2.23, "density_g_per_cm3": 3.95, "volume_Å3_per_atom": 24.9, "magnetic_order": "none", "dimensions_of_bonding": 3, "is_polar": true, "nearest_neighbours_Å": {"Cu–Br": 2.36, "Mg–Br": 2.62, "Na–Br": 2.94}, "neighbours": {"Na1": "6 Br at 2.94 to 3.18 Å", "Na2": "7 Br at 2.98 to 3.34 Å [1 more Br at 3.98 Å]", "Cu": "4 Br (1 at 2.36, 2 at 2.42 and 1 at 2.61 Å) [CuBr₄, with angles of 97, 103, 109 and 122°]", "Mg": "6 Br at 2.62 to 2.71 Å [MgBr₆ octahedron, angles 86 to 94°]", "Br1": "2 Cu at 2.42 Å (109° apart), 1 Mg at 2.67 Å and 1 Na at 3.18 Å", "Br2": "2 Mg at 2.70 Å (94° apart) and 3 Na (1 at 3.15 and 2 at 3.34 Å)", "Br3": "1 Cu at 2.61 Å, 2 Mg at 2.71 Å and 1 Na at 3.06 Å", "Br4": "1 Mg at 2.62 Å and 4 Na (2 at 2.95 and 2 at 3.08 Å)", "Br5": "1 Cu at 2.36 Å and 4 Na (2 at 2.94 and 2 at 2.98 Å)"}, "shortest_distances_of_other_pairs_Å": {"Cu–Mg": 3.58, "Na–Cu": 3.93, "Na–Na": 3.95, "Cu–Cu": 3.95, "Mg–Mg": 3.95}, "lowest_mixture_of_other_formulas": [{"formula": "NaBr", "space_group": "Fm-3m", "share_of_atoms": 0.444, "formation_energy_eV_per_atom": -1.8, "structure_is_from": "the Materials Project"}, {"formula": "MgBr2", "space_group": "P-3m1", "share_of_atoms": 0.333, "formation_energy_eV_per_atom": -1.71, "structure_is_from": "the Materials Project"}, {"formula": "Cu3Br4", "space_group": "P-43m", "share_of_atoms": 0.194, "formation_energy_eV_per_atom": -0.405, "structure_is_from": "OQMD"}, {"formula": "Cu", "share_of_atoms": 0.028}], "energy_above_that_mixture_meV_per_atom": 43}, "notes_on_the_results": {"notes": ["Through its 6 Br, Na1 shares edges with 4 Na and 2 Mg, and corners with 6 Na (Na–Br–Na 121 to 166°), 4 Cu and 1 Mg. Through its 7 Br, Na2 shares faces with 2 Na, edges with 2 Na and 3 Mg, and corners with 6 Na, 3 Cu and 2 Mg. Through its 4 Br, Cu shares edges with 2 Mg, and corners with 7 Na and 2 Cu (Cu–Br–Cu 109°). Through its 6 Br, Mg shares edges with 5 Na, 2 Cu and 2 Mg, and corners with 3 Na.", "No moments survive from a start with parallel spins.", "The band gap is direct, at Γ."], "on_the_method": {"known_error": "On compounds with a large volume per atom in our tests, it missed measured formation enthalpies by 0.06 eV per atom and volumes by 1.7% on average. Its competing phases and elements may have used any of our builds. Put on one zero, their energies agreed within 0.13 meV per atom in nine of ten, but about one magnetic run in fifty ended in another state."}}, "run_times": {"relaxation_and_ground_state": ["The learned potential PET-MAD, first guess at the structure, which DFT may not use (18 atoms): 10 s on 4 vCPUs (AMD EPYC).", "r²SCAN+rVV10 single point (18 atoms, 24 k-points, spin-polarised): 27 s on 4 vCPUs (Intel Xeon).", "r²SCAN+rVV10 single point (18 atoms, 120 k-points): 12 s on 16 vCPUs (Intel Xeon).", "r²SCAN+rVV10 relaxation (18 atoms, 24 k-points, 6 steps): 20 s on 16 vCPUs (Intel Xeon).", "r²SCAN+rVV10 single point with band energies (18 atoms, 24 k-points, bands at 48 k-points): 14 s on 16 vCPUs (Intel Xeon).", "r²SCAN+rVV10 single point with band energies (18 atoms, 24 k-points, bands at 4 k-points): 12 s on 4 vCPUs (Intel Xeon).", "Together these used 16 vCPU-minutes."]}}